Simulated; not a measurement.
{"material": "amorphous Al₅₈Hf₃₀La₁₂ oxide", "family": "amorphous high-κ oxides", "design": {"base": "Al", "second": "Hf", "second_percent": 30, "third": "La", "third_percent": 12, "fourth": null, "fourth_percent": 0, "nitrogen": 0}, "nominal_atomic_percent": {"Al": 21.89, "Hf": 11.32, "La": 4.53, "O": 62.26}, "method": "One cell of this glass, which learned potentials quenched from the melt and DFT then relaxed. One cell's values scatter about the glass's. Springs kept the hot anions from pairing. So fast a quench leaves more disorder than a real glass has, and the composition may really crystallise or unmix. VASP then calculated the cells in r²SCAN+rVV10 at one k-point, without spin. A cell counts as relaxed if no force is over 0.15 eV/Å. A learned potential proposes how the ions follow a strain or a field, and directions in which it slides are pinned. That can leave one cell's modulus a fifth too high. The moduli are Voigt's averages, an upper bound. Neighbours are counted within 1.32 times the cation's usual distance to its three nearest anions, and their means are over the cations. The mean bond length averages each kind of bond's median. The formation energy is from the elements' crystals and molecules, whose runs had their own cutoff and k-meshes, with no correction. The electrons' responses are plain r²SCAN's. The spectrum is of independent electrons on a finer mesh, with the empty bands raised by HSE06's shift. Tauc's line is fitted where α is 30,000 to 200,000 per cm, and no gap is given where it ends well below the cells' lowest transitions. The index is at 633 nm, from ε∞ in a finite field, with that spectrum's dispersion.", "check_against_measurements": {"summary": "Against measurements on dense films and bulk glasses of oxides and oxynitrides, this method's mean error, and its root-mean-square error in a change, were: density 1% low and 5% (45 cases); Young's modulus 18% low and 21% (29 cases); index 1% high and 3% (34 cases); dielectric constant κ 3% low and 37% (76 cases); Tauc gap 13% low and 23% (31 cases, and 1 with no value). Over amorphous materials of all sorts, they were 1% high and 2% for 50 bond lengths, and 1% high and 13% for 53 coordination numbers. No formation energy or thermal conductivity was compared.", "properties": {"density": {"bar": "met", "least_change_taken_as_resolved": "12%"}, "Young's modulus": {"bar": "missed, with an error in a change of 21% (23% among films), against a bar of 11% and 64% for predicting no change", "least_change_taken_as_resolved": "26%"}, "refractive index": {"bar": "missed, with an error in a change of 4.1% among films, against a bar of 3.5% and 19% for predicting no change", "least_change_taken_as_resolved": "7%"}, "dielectric constant κ": {"bar": "missed, with an error in a change of 37% (45% among films), against a bar of 15% and 90% for predicting no change", "least_change_taken_as_resolved": "57%"}, "Tauc gap": {"bar": "missed, with an error in a change of 23%, against a bar of 9% and 39% for predicting no change", "least_change_taken_as_resolved": "26%"}, "mean bond length": {"bar": "missed, with an error in a change of 2.7% among films, against a bar of 2% and 22% for predicting no change", "least_change_taken_as_resolved": "4%"}, "mean coordination number": {"bar": "missed, with an error in a change of 13% (15% among films), against a bar of 10% and 69% for predicting no change", "least_change_taken_as_resolved": "17%"}}}, "atoms_in_the_cell": {"Al": 22, "Hf": 11, "La": 4, "O": 61}, "density_g_per_cm3": 5.517, "youngs_modulus_gpa": 126.868, "mean_coordination": 5.189, "mean_bond_length_angstrom": 2.005, "formation_energy_ev_per_atom": -3.46, "bulk_modulus_gpa": 105.883, "shear_modulus_gpa": 48.784, "failures": [], "structure_from_the_learned_potential": {"cubic_cell_side_angstrom": 10.737, "positions_angstrom": {"Al": [[3.497, 2.149, 7.548], [1.356, 7.707, 7.912], [2.232, 9.522, 10.326], [8.833, 9.73, 3.602], [5.606, 9.043, 3.087], [4.904, 6.522, 1.041], [5.203, 4.31, 6.632], [10.146, 1.571, 3.589], [2.97, 5.693, 6.171], [7.745, 1.938, 4.964], [9.716, 9.458, 6.596], [3.313, 9.829, 7.476], [9.618, 1.665, 7.432], [6.362, 2.805, 10.246], [8.281, 5.315, 10.33], [9.596, 5.88, 2.479], [3.107, 3.14, 10.426], [5.524, 1.313, 3.694], [1.407, 0.583, 5.686], [2.53, 6.367, 10.538], [2.909, 3.005, 4.647], [7.611, 8.11, 1.286]], "Hf": [[3.664, 8.31, 5.104], [1.834, 6.245, 3.035], [0.587, 3.581, 1.081], [5.699, 10.274, 0.196], [0.908, 4.365, 8.671], [10.721, 4.461, 5.287], [8.273, 4.389, 7.48], [8.788, 7.792, 8.827], [7.244, 4.05, 2.284], [0.11, 8.629, 1.263], [5.338, 7.353, 8.4]], "La": [[9.165, 0.764, 0.264], [7.67, 6.978, 5.157], [2.6, 0.331, 2.29], [6.472, 0.322, 7.596]], "O": [[1.482, 4.809, 6.665], [6.696, 2.703, 3.709], [9.31, 5.547, 6.254], [10.591, 3.291, 10.057], [6.291, 1.074, 9.825], [3.974, 0.548, 8.005], [3.869, 1.898, 3.69], [3.672, 10.213, 0.264], [9.808, 8.678, 10.219], [2.351, 7.373, 6.546], [2.217, 2.376, 1.005], [0.968, 0.925, 4.051], [9.562, 2.933, 4.619], [8.202, 9.308, 7.5], [0.997, 10.39, 0.481], [2.175, 9.167, 8.608], [10.655, 5.97, 3.992], [2.386, 2.008, 6.107], [8.052, 2.235, 6.71], [5.677, 8.085, 1.487], [1.797, 7.935, 0.183], [2.098, 4.611, 10.511], [5.576, 7.969, 4.595], [4.759, 3.249, 10.558], [10.226, 3.341, 7.398], [8.88, 4.779, 1.152], [4.44, 5.822, 7.265], [4.317, 6.67, 10.059], [3.814, 9.346, 3.435], [2.445, 2.92, 8.734], [9.398, 5.675, 8.956], [3.246, 6.194, 1.562], [5.761, 9.122, 9.291], [4.61, 8.728, 6.993], [9.354, 8.857, 5.016], [7.59, 9.741, 0.587], [0.483, 5.538, 1.618], [10.587, 0.355, 6.597], [6.267, 0.778, 5.224], [2.487, 9.97, 5.92], [10.463, 8.155, 7.541], [7.346, 4.086, 9.375], [9.924, 10.113, 2.297], [3.185, 6.437, 4.504], [8.143, 5.437, 3.477], [8.985, 0.927, 8.817], [5.587, 0.081, 2.384], [5.973, 5.256, 1.523], [1.55, 6.313, 8.934], [7.614, 6.975, 10.509], [7.386, 2.565, 0.931], [8.702, 0.677, 4.127], [6.818, 4.677, 6.161], [10.206, 2.226, 1.995], [3.87, 4.18, 5.502], [1.617, 3.986, 3.918], [1.296, 8.1, 2.844], [7.427, 8.817, 3.094], [9.218, 7.484, 1.878], [5.106, 2.825, 7.503], [7.132, 6.795, 7.813]]}}, "structure_relaxed_by_dft": {"cubic_cell_side_angstrom": 10.716, "positions_angstrom": {"Al": [[3.49, 2.156, 7.553], [1.364, 7.691, 7.889], [2.234, 9.504, 10.298], [8.831, 9.714, 3.587], [5.608, 9.033, 3.087], [4.894, 6.512, 1.032], [5.189, 4.307, 6.591], [10.113, 1.576, 3.59], [2.96, 5.681, 6.153], [7.715, 1.938, 4.959], [9.705, 9.426, 6.58], [3.325, 9.809, 7.463], [9.586, 1.668, 7.411], [6.335, 2.811, 10.232], [8.291, 5.282, 10.319], [9.582, 5.876, 2.483], [3.073, 3.138, 10.409], [5.498, 1.298, 3.692], [1.405, 0.591, 5.692], [2.519, 6.35, 10.517], [2.885, 2.992, 4.633], [7.603, 8.089, 1.278]], "Hf": [[3.662, 8.297, 5.094], [1.83, 6.26, 3.032], [0.56, 3.593, 1.082], [5.697, 10.245, 0.21], [0.867, 4.37, 8.656], [10.691, 4.459, 5.277], [8.224, 4.4, 7.458], [8.786, 7.755, 8.811], [7.227, 4.042, 2.293], [0.113, 8.606, 1.259], [5.351, 7.321, 8.387]], "La": [[9.167, 0.77, 0.242], [7.675, 6.986, 5.146], [2.552, 0.323, 2.284], [6.476, 0.313, 7.597]], "O": [[1.47, 4.808, 6.655], [6.663, 2.695, 3.706], [9.297, 5.553, 6.256], [10.547, 3.249, 10.037], [6.265, 1.079, 9.826], [3.971, 0.552, 8.007], [3.844, 1.882, 3.678], [3.67, 10.178, 0.273], [9.788, 8.661, 10.198], [2.346, 7.361, 6.517], [2.187, 2.372, 1.01], [0.962, 0.955, 4.063], [9.516, 2.938, 4.611], [8.166, 9.218, 7.438], [0.989, 10.371, 0.454], [2.183, 9.139, 8.586], [10.638, 5.978, 3.985], [2.381, 2.013, 6.111], [8.018, 2.241, 6.698], [5.671, 8.073, 1.481], [1.795, 7.921, 0.187], [2.063, 4.605, 10.502], [5.568, 7.938, 4.578], [4.729, 3.268, 10.526], [10.198, 3.335, 7.373], [8.893, 4.753, 1.167], [4.437, 5.822, 7.234], [4.306, 6.658, 10.031], [3.832, 9.365, 3.441], [2.415, 2.914, 8.726], [9.43, 5.644, 8.961], [3.236, 6.184, 1.552], [5.798, 9.081, 9.278], [4.617, 8.703, 6.989], [9.371, 8.838, 4.99], [7.595, 9.723, 0.591], [0.484, 5.566, 1.605], [10.558, 0.352, 6.586], [6.243, 0.761, 5.218], [2.488, 9.96, 5.914], [10.45, 8.13, 7.526], [7.343, 4.069, 9.362], [9.931, 10.111, 2.291], [3.19, 6.419, 4.485], [8.134, 5.434, 3.473], [8.925, 0.875, 8.756], [5.608, 0.086, 2.367], [5.962, 5.246, 1.517], [1.556, 6.304, 8.915], [7.616, 6.941, 10.496], [7.371, 2.579, 0.928], [8.678, 0.673, 4.128], [6.801, 4.665, 6.105], [10.169, 2.23, 1.997], [3.847, 4.174, 5.477], [1.587, 3.968, 3.905], [1.324, 8.129, 2.85], [7.422, 8.803, 3.088], [9.206, 7.479, 1.878], [5.096, 2.839, 7.49], [7.141, 6.689, 7.821]]}}, "run_times": ["melt and quench on the learned potential PET-MAD-S 1.6 (with VASP's single points, to correct its pressure), 6 runs (98 to 101 atoms): 4,028 to 6,135 s each on 4 vCPUs (AMD EPYC, Intel Xeon).", "r²SCAN+rVV10 relaxation in VASP, 6 runs (98 to 101 atoms): 238 to 4,063 s each on 16 vCPUs (AMD EPYC, Intel Xeon).", "r²SCAN response to a field in VASP, 4 runs (98 to 101 atoms): 736 to 1,360 s each on 16 vCPUs (AMD EPYC, Intel Xeon).", "r²SCAN+rVV10 force constants in VASP, 4 runs (98 to 101 atoms): 296 to 514 s each on 16 vCPUs (AMD EPYC).", "r²SCAN+rVV10 elastic constants in VASP, 6 runs (98 to 101 atoms): 631 to 1,398 s each on 16 vCPUs (AMD EPYC, Intel Xeon).", "HSE06 levels in VASP, 4 runs (98 to 101 atoms): 200 to 314 s each on 16 vCPUs (AMD EPYC, Intel Xeon).", "r²SCAN optical spectrum in VASP, 4 runs (98 to 101 atoms): 405 to 1,732 s each on 16 vCPUs (AMD EPYC, Intel Xeon)."]}